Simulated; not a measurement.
{"formula": "Ba3Zn3Bi", "space_group": "P6_3/m", "property": "relaxed structure and formation energy", "method": {"name": "r²SCAN", "program": "dft", "known_error": "On alloys and other crystals with few anions or none in our tests, it missed measured formation enthalpies by 0.05 eV per atom and volumes by 1.5% on average. Its competing phases and elements may have used any of our builds. Put on one zero, their energies agreed within 0.13 meV per atom in nine of ten, but about one magnetic run in fifty ended in another state."}, "notes": ["A learned potential took the relaxation's first steps, and DFT finished it. No distortion of lower symmetry was looked for, except any that an order of spins or orbitals brings, so the crystal may be unstable against one.", "The values with spin–orbit coupling rest on a further run, with no atom moved. All the others leave it out.", "The hull is built from a list of measured and predicted phases of these elements, in the same method. Most of those were relaxed by a learned potential and then loosely by DFT, which in a few left the potential's cell as it was.", "Without spin–orbit coupling, which lowers free atoms of Tl, Pb, Bi and Po, the cohesive energy is too high.", "The states at the Fermi level are averaged over about 0.1 eV.", "The formation energy is relative to bcc Ba, hcp Zn and rhombohedral Bi.", "Our list of phases has no other structure of this formula, so none was compared."], "values": {"formation_energy_eV_per_atom": -0.495, "energy_above_hull_meV_per_atom": 86, "cohesive_energy_eV_per_atom": 2.32, "band_gap_eV": 0.0, "states_at_fermi_level_per_eV_per_atom": 0.44, "unenhanced_sommerfeld_coefficient_mJ_per_K2_per_mol_of_atoms": 1.04, "density_g_per_cm3": 5.55, "volume_Å3_per_atom": 34.9, "magnetic_order": "none", "formation_energy_with_spin_orbit_eV_per_atom": -0.491, "band_gap_with_spin_orbit_eV": 0.0, "states_at_fermi_level_with_spin_orbit_per_eV_per_atom": 0.45, "dimensions_of_bonding": 3, "is_polar": false, "nearest_neighbours_Å": {"Zn–Zn": 2.63, "Ba–Zn": 3.43, "Ba–Bi": 3.58}, "neighbours": {"Ba": "4 Zn (1 at 3.43, 2 at 3.45 and 1 at 3.63 Å), 3 Bi (2 at 3.58 and 1 at 4.39 Å) and 2 Ba at 4.33 Å", "Zn": "6 Zn (2 at 2.63 and 4 at 2.80 Å) and 4 Ba (1 at 3.43, 2 at 3.45 and 1 at 3.63 Å)", "Bi": "9 Ba (6 at 3.58 and 3 at 4.39 Å)"}, "lowest_mixture_of_other_formulas": [{"formula": "Ba5Bi3", "space_group": "P6_3/mcm", "share_of_atoms": 0.381, "formation_energy_eV_per_atom": -1.145, "structure_is_from": "the Materials Project"}, {"formula": "Ba2Zn3", "space_group": "Immm", "share_of_atoms": 0.374, "formation_energy_eV_per_atom": -0.215, "structure_is_from": "Alexandria"}, {"formula": "BaZn5", "space_group": "Cmcm", "share_of_atoms": 0.245, "formation_energy_eV_per_atom": -0.26, "structure_is_from": "the Materials Project"}], "energy_above_that_mixture_meV_per_atom": 86}, "structure": {"cell": {"a": 10.95, "c": 4.706}, "sites": [["Ba", "6h", 0.4082, 0.0998, 0.25], ["Zn", "6h", 0.0274, 0.877, 0.25], ["Bi", "2c", "1/3", "2/3", 0.25]], "relaxed_in": "r²SCAN", "before_relaxation": {"source": "a calculated one from the Alexandria database", "space_group": "P6_3/m", "cell": {"a": 10.962, "c": 4.808}, "sites": [["Ba", "6h", 0.4103, 0.1015, 0.25], ["Zn", "6h", 0.0293, 0.8748, 0.25], ["Bi", "2c", "1/3", "2/3", 0.25]]}}, "notes_on_the_results": {"notes": ["No lower state came from starting with parallel or opposed spins."]}, "run_times": {"relaxation_and_ground_state": ["The learned potential PET-MAD, first guess at the structure, which DFT may not use (14 atoms): 9 s on 4 vCPUs (AMD EPYC).", "r²SCAN single point, 2 runs (14 atoms): 30 s (45 k-points, spin-polarised) and 31 s (128 k-points, light settings) on 4 vCPUs (Intel Xeon).", "r²SCAN single point, 9 runs: from 7 s (14 atoms, 275 k-points) to 1.7 min (14 atoms, 128 k-points, spin-polarised, light settings) on 16 vCPUs, summing to 5.2 min.", "r²SCAN relaxation, 2 runs (14 atoms): 14 s (128 k-points, 5 steps) and 20 s (275 k-points, 4 steps) on 16 vCPUs (Intel Xeon).", "r²SCAN single point with band energies (14 atoms, 144 k-points, bands at 64 k-points): 14 s on 16 vCPUs (AMD EPYC).", "r²SCAN single point with density of states (14 atoms, 54 k-points, 432-point k-mesh for the density of states): 17 s on 16 vCPUs (Intel Xeon).", "r²SCAN+SOC single point with density of states (14 atoms, 54 k-points, 432-point k-mesh for the density of states): 95 s on 16 vCPUs (Intel Xeon).", "Together these used 2.2 vCPU-hours."]}}